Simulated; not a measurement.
{"formula": "HfRhGa", "space_group": "P-62m", "property": "dilute substitutional solute", "of": {"solute": "Mn"}, "method": {"name": "r²SCAN supercell, relaxed in a fixed cell and corrected for its strain", "program": "dft", "known_error": "In pure non-magnetic metals, plain r²SCAN missed 22 measured heats of solution by 0.13 eV on average and up to 0.5, 32 changes of volume by 0.6 Å³ and up to 3.8, with transition metals' the worst, and 18 bindings with a vacancy by 0.07 eV and up to 0.2, and all three heats at saturation were 0.3 to 0.7 eV too high; no compound was checked."}, "notes": ["One atom of Mn took the place of one of Rh or Ga or Hf in a supercell of 54 atoms that repeats every 9.7 Å, and the atoms were relaxed in the fixed cell. Each of four unlike sites was calculated.", "An element's sites are numbered in the order in which the structure lists them.", "The values leave out spin–orbit coupling."], "values": {"replaces": "Rh", "site": ["Rh", "1a", 0, 0, 0], "heat_of_solution_from_its_element_eV": 0.2, "chemical_potential_of_the_replaced_atom_for_that_heat_from_its_element_eV": -1.41, "heat_of_solution_at_saturation_eV": 0.2, "change_of_volume_Å3_per_solute_atom": 0.9, "solute_moment_μB": 3.3}, "structure": {"cell": {"a": 7.28, "c": 3.237}, "sites": [["Hf", "3f", 0.3894, 0, 0], ["Rh", "1a", 0, 0, 0], ["Rh", "2d", "1/3", "2/3", 0.5], ["Ga", "3g", 0.7239, 0, 0.5]], "relaxed_in": "r²SCAN", "starting_structure": "a calculated one from the Materials Project"}, "ground_state": {"method": "r²SCAN", "program": "dft", "energy_above_hull_meV_per_atom": 0, "magnetic_order": "none"}, "notes_on_the_results": {"notes": ["Its heat of solution on Rh1 is 0.20 eV, counted from antiferromagnetic δ-Mn (space group Im-3m, lower in r²SCAN than its usual form). That is for the growth of the host that favours the solute most, with a chemical potential, counted from the element at 0 K, of −1.41 eV for Rh, in equilibrium with solid HfGa (structure by analogy). The heat would be 0.35 eV on Ga, 0.52 eV on Rh2 and 0.52 eV on Hf, in the growth that favours each. So those differences needn't be site preferences. The Mn prefers the site of Rh1 to that of Hf by 0.44 eV where the host is grown poorest in Rh, the site of Rh1 to that of Ga by 0.03 eV where it is poorest in Ga, and the site of Rh1 to that of Hf by 0.20 eV where it is poorest in Hf. None of the compounds of Mn that were calculated would form first in that growth, so the heat at saturation is the same. The higher the heat at saturation, the less dissolves.", "With the Mn on Rh1, relaxing moves the nearest atoms: 6 Ga by 0.01 Å inwards on average; 3 Hf by 0.02 Å outwards. The Mn ends 0.12 Å off the site, and as nearest neighbours has 6 Ga at 2.54 to 2.61 Å and 3 Hf at 2.86 Å. By the cell's stress and the host's bulk modulus, each atom of Mn would swell the crystal by 0.9 Å³, or 6% of a mean atom's volume. The solute is set against the supercell relaxed without it, which lies 0.19 eV under the undistorted crystal. The Mn has a moment of 3.28 μB. A real solute's may fluctuate or be screened, which this calculation can't show, and its size and heat depend on it. The cell has a net moment of 3.62 μB, along the solute's.", "On Ga the Mn would change the volume by +1.5 Å³, has a moment of 3.86 μB, and has 4 Rh at 2.60 to 2.80 Å, 6 Hf at 2.97 to 3.16 Å and 2 Ga at 3.07 Å. On Rh2 it would change the volume by +1.0 Å³, has a moment of 3.36 μB, and has 3 Ga at 2.61 Å and 6 Hf at 2.82 Å. On Hf it would change the volume by −4.3 Å³, has a moment of 3.99 μB, and has 5 Rh at 2.76 to 2.85 Å, 6 Ga at 2.84 to 2.96 Å and 2 Hf at 3.15 Å.", "No site between the atoms was calculated. Each cell was relaxed again after the Mn had been pushed 0.3 Å off its place, so that no symmetry could hold it. That gained no more than 0.02 eV. A lower form may still have been missed. Zero-point motion and the entropy of vibrations are left out."]}, "run_times": {"this_property": ["Choice of a supercell: 2 s on 16 vCPUs (AMD EPYC).", "r²SCAN single point (9 atoms, 1,050 k-points): 36 s on 16 vCPUs (AMD EPYC).", "r²SCAN single point, 13 runs: from 31 s (9 atoms, 1,050 k-points) to 10 min (54 atoms, 175 k-points, spin-polarised) on 16 vCPUs, summing to 54 min.", "r²SCAN relaxation in a fixed cell, 16 runs (54 atoms, 3×3×3 k-mesh): from 50 s (5 steps) to 7.1 min (spin-polarised, 6 steps) on 16 vCPUs, summing to 45 min.", "Together these used 27 vCPU-hours.", "Its runs, timed or not, include those on the perfect crystal, but not any shared ones behind its elements' energies and its competing phases."]}}